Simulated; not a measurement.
{"formula": "Ge4TeSe3", "space_group": "R3m", "property": "point defect", "of": {"defect": "Se vacancy"}, "method": {"name": "r²SCAN+rVV10 supercell at one k-point, searched from several starting structures in PBEsol, corrected for its size, and set against HSE06's band edges", "program": "VASP 6.6.1, with our DFT code for the band edges and the permittivity, and pydefect 0.10.1 for the correction", "known_error": "Seven anion vacancies' levels were 0.6 eV from measured ones on average; formation energies were 0.5 eV off for Schottky and Frenkel pairs, nearly all in halides, and a like calculation of neutral oxygen vacancies was 0.8 eV off."}, "notes": ["The remaining notes are on the crystal's structure and ground state.", "The ground state's two gaps alone don't show whether spin–orbit coupling has inverted the bands.", "With spin–orbit coupling a gap in r²SCAN+rVV10 is usually too narrow, unless the bands are inverted, so it needn't be nearer the real one than the gap without."], "caution": "Some of these results are doubtful; see the notes after them.", "values": {"stable_charges": null, "transition_levels": null, "formation_energy_with_fermi_level_at_valence_band_top_eV": null, "formation_energy_with_fermi_level_in_mid_gap_eV": null}, "structure": {"cell": {"a": 7.955, "c": 10.702}, "sites": [["Ge", "3a", 0, 0, 0], ["Ge", "9b", 0.1599, 0.8401, 0.3338], ["Te", "3a", 0, 0, 0.5296], ["Se", "9b", 0.1672, 0.8328, 0.8763]], "relaxed_in": "r²SCAN+rVV10", "starting_structure": "an ordered model of a disordered alloy, made by putting other elements into a structure from the Materials Project or the Crystallography Open Database and relaxing it with the learned potential PET-OMat"}, "ground_state": {"method": "r²SCAN+rVV10", "program": "our DFT code", "energy_above_hull_meV_per_atom": 65, "magnetic_order": "none"}, "notes_on_the_results": {"notes": ["Charges from +2 to −4 were calculated, in a supercell of 48 atoms whose images lie 9.9 Å apart. There, at one mean-value k-point, away from Γ, VASP relaxed 22 defect structures with PBEsol, and then, with r²SCAN+rVV10, the best at each charge that the defect held. A relaxation stops, often at its first step in the second functional, once it is predicted to gain under 4 meV more in the first or 8 meV in the second, and that gain is counted. One that runs out of steps may have up to 50 meV left. The size correction (after Kumagai and Oba) uses a static permittivity of 30 to 68 by axis, from our DFT code's perturbation theory with r²SCAN. That functional gives this crystal a direct gap of only 0.25 eV, so the permittivity is a rough one, from a coarse k-mesh that avoids the points of high symmetry.", "The band edges are HSE06's, by our DFT code, 0.4 eV apart. Aligned by the mean electrostatic potential, HSE06's valence-band top lies 0.03 eV below r²SCAN+rVV10's, and its conduction-band bottom 0.11 eV above r²SCAN+rVV10's, whose gap is 0.22 eV with the supercell's settings. These values leave out spin–orbit coupling, which narrows the ground state's gap by 0.11 eV. Unless it is said below, a deep level stays put while those edges move, so its depth changes by that edge's shift.", "The defect's levels aren't settled, since at a charge of −3 the whole cell rearranged. Started from the same rearrangement, the perfect supercell gains nothing that matters in PBEsol, so the rearrangement is the defect's own, and reaches too far for this cell.", "The study goes on without counting those runs of the defect, so none of the numbers below is settled. That leaves no calculated state at a charge of −3, though one there may be stable. It may lie far lower, so any formation energy below may be far too high, and any charge beyond those that were calculated is a guess. As the Fermi level rises through the gap, the defect's charge goes from 0 to −1, then −2, then −4. (0/−1) is shallow: no deeper state of its hole was found, and a hydrogen-like model with a calculated band mass of 0.56 free-electron masses binds it by under 0.01 eV. (−1/−2) is shallow: no deeper state of its hole was found, and a hydrogen-like model with a calculated band mass of 0.56 free-electron masses binds it by roughly 0.012 eV. (−2/−4) isn't settled: at a charge of −3, a state that holds its hole may be missing. Whatever that state's energy, the charges −2 and −4 cross 0.24 eV above the valence-band top and 0.12 eV below the conduction-band bottom. The charge of −2 may not be stable at all, since the state at a charge of −3 may lie lower.", "At a charge of −2, one Ge atom nearby moves 3.3 Å, into the empty site, and then has 5 Ge at 2.53 to 2.82 Å. At a charge of −4, one Ge atom nearby moves 2.7 Å, into the empty site, and then has 5 Ge at 2.42 to 2.84 Å.", "Formation energy, not settled: 0.45 eV with the Fermi level in mid-gap (0.80 eV at the valence-band top and −0.16 eV at the conduction-band bottom), under the conditions of growth that favour the defect most, with a chemical potential, counted from the element at 0 K, of −0.48 eV for Se, in equilibrium with elemental Ge and solid GeTe from Alexandria. Under the conditions that favour it least, it costs 0.07 eV more. Where the energy is below zero, the defect would form until it had moved the Fermi level. These energies put the crystal 65 meV per atom above its competing phases of other formulas, so it is taken as level with them, which narrows the chemical potentials' range or fixes them.", "At a charge of −2 and −4 at least one starting structure didn't settle, or rearranged the whole cell, and is left out.", "These further numbers aren't settled. A state at a charge of −3 isn't counted, since the whole cell rearranged. If it is counted, then by r²SCAN+rVV10's own states, at +2, 0, −1, −2, −3 and −4, (−2/−3) lies 0.16 eV below the conduction-band bottom, and (−3/−4) lies 0.09 eV below the conduction-band bottom. A carrier in a wide orbital is counted from its band edge there, and moves with it from r²SCAN to HSE06. The energy of so spread a hole depends on the cell. At its one k-point, the perfect crystal's highest filled level lies 0.29 eV below the valence-band top.", "At a charge of −2 and −4 it has in effect become Ge on Se's site beside a vacancy of Ge. No barrier to that change was calculated, so a plain vacancy may persist, with other levels. Only the nearest neighbours are listed, so longer bonds may be left out.", "The remaining notes are on the crystal's structure and ground state.", "In r²SCAN+rVV10, a gap as narrow as this crystal's is often half the real one, or less."]}, "run_times": {"this_property": ["Our DFT code, r²SCAN single point, 2 runs (8 atoms): 5 s (54 k-points) and 8 s (200 k-points) on 4 vCPUs (AMD EPYC).", "Our DFT code, r²SCAN single point with band energies, 5 runs (8 atoms): from 7 s (112 k-points, bands at 27 k-points) to 14 s (112 k-points, bands at 101 k-points) on 4 vCPUs (AMD EPYC), summing to 44 s.", "Our DFT code, HSE06 single point with band energies, 3 runs (8 atoms, 108 k-points, bands at 3 k-points): 64 to 75 s each on 16 vCPUs (AMD EPYC), summing to 3.5 min.", "Our DFT code, r²SCAN DFPT permittivity and Born charges with their ground state (8 atoms, 50 k-points): 2.8 min on 4 vCPUs (AMD EPYC).", "Our DFT code, r²SCAN DFPT Γ-point phonons with their ground state (8 atoms, 50 k-points): 23 s on 16 vCPUs (AMD EPYC).", "pydefect, finite-size charge corrections, 23 runs: 2 to 4 s each on 4 vCPUs, summing to 51 s.", "Its runs, timed or not, include those on the perfect crystal, and any on an element, but not those behind its hull of competing phases."]}}